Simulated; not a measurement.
{"formula": "CuMnInSe3", "space_group": "Cm", "property": "phonon spectrum", "method": {"name": "harmonic phonons by finite displacements in r²SCAN+rVV10", "program": "The DFT code for the forces and phonopy 4.13 for the dynamical matrices, with our own scripts for the force constants, their interpolation and the sums", "known_error": "In our tests of r²SCAN on magnetic insulators, mostly with a U, the highest optical frequency at Γ, without any longitudinal shift, was typically 1% from the measured one and at worst 35% (17 crystals), and the entropy, which lacks the spins' part, up to 22% too low (4). Those tests had phonopy's usual interpolation, and not this one, which hasn't been tested against measurement. It's least sure for the softest sound waves, which it can make too stiff or too soft, and so for the displacements, above all in layers, chains or molecules."}, "notes": ["The force constants are from frozen waves at 12 distinct wavevectors, on a superlattice that is at least 11 Å across.", "Its magnetic state has less symmetry than its space group, as has any distortion that comes with it, which can split modes, and where it makes two kinds of one named point, the softer is listed.", "The sums over the modes are given whether or not the crystal survives to each temperature, and leave out anharmonicity, thermal expansion and the spins' part.", "An instability between the calculated wavevectors could be missed, as could a weak one to a uniform strain.", "The Debye temperature is that of a Debye spectrum with the same mean frequency, and can lie far from the usual one, which rests on the sound waves.", "Wavevectors q are in the reciprocal axes of the conventional cell.", "The remaining notes are on the crystal's structure and ground state.", "Without a U, the gap in r²SCAN+rVV10 of a compound with moments on an open d shell can be several times too narrow.", "r²SCAN+rVV10 can choose the wrong magnetic order, or give one to a crystal that really has none."], "caution": "Some of these results are doubtful; see the notes after them.", "values": {"has_imaginary_modes": false, "highest_frequency_cm-1": 241, "optical_frequencies_at_gamma_cm-1": [48, 56, 75, 78, 140, 144, 172, 176, 186, 200, 201, 212, 221, 222, 235], "frequencies_at_zone_boundary_cm-1": {"q = (1, 0, 0)": [31, 39, 48, 54, 55, 61, 91, 106, 152, 173, 183, 186, 201, 208, 216, 222, 229, 241], "q = (0, 0, 1/2)": [38, 41, 43, 49, 49, 61, 105, 114, 141, 171, 185, 187, 199, 211, 219, 222, 223, 238], "q = (1, 0, 1/2)": [39, 42, 42, 49, 50, 59, 101, 121, 136, 178, 182, 187, 199, 211, 216, 222, 225, 238], "q = (1/2, 1/2, 1/2)": [40, 42, 57, 64, 72, 78, 135, 146, 151, 172, 183, 190, 198, 206, 214, 219, 223, 234], "q = (1/2, 1/2, 0)": [50, 53, 56, 59, 67, 74, 126, 140, 159, 179, 184, 192, 196, 206, 217, 217, 222, 235]}, "dispersion_cm-1": {"(ζ, 0, 0)": {"ζ = 0": [0, 0, 0, 48, 56, 75, 78, 140, 144, 172, 176, 186, 200, 201, 212, 221, 222, 235], "ζ = 1/4*": [10, 16, 27, 48, 56, 73, 77, 135, 147, 172, 177, 186, 200, 204, 213, 221, 222, 236], "ζ = 1/2*": [19, 30, 45, 52, 55, 67, 72, 127, 150, 172, 180, 186, 200, 209, 214, 222, 223, 237], "ζ = 3/4*": [27, 42, 42, 54, 58, 65, 78, 115, 152, 172, 182, 186, 201, 209, 215, 222, 227, 240], "ζ = 1": [31, 39, 48, 54, 55, 61, 91, 106, 152, 173, 183, 186, 201, 208, 216, 222, 229, 241]}, "(0, ζ, 0)": {"ζ = 0": [0, 0, 0, 48, 56, 75, 78, 140, 144, 172, 176, 186, 200, 201, 212, 221, 222, 235], "ζ = 1/4*": [29, 40, 63, 67, 73, 74, 79, 146, 152, 169, 174, 199, 201, 204, 210, 221, 229, 235], "ζ = 1/2*": [47, 54, 57, 59, 67, 75, 125, 147, 154, 178, 183, 193, 196, 207, 217, 218, 222, 235], "ζ = 3/4*": [47, 51, 53, 57, 60, 76, 113, 120, 151, 173, 177, 197, 201, 206, 213, 220, 233, 236], "ζ = 1": [31, 39, 48, 54, 55, 61, 91, 106, 152, 173, 183, 186, 201, 208, 216, 222, 229, 241]}, "(0, 0, ζ)": {"ζ = 0": [0, 0, 0, 48, 56, 75, 78, 140, 144, 172, 176, 186, 200, 201, 212, 221, 222, 235], "ζ = 1/8*": [14, 17, 31, 48, 55, 73, 76, 139, 142, 172, 179, 186, 200, 204, 213, 222, 222, 235], "ζ = 1/4*": [26, 31, 46, 54, 57, 66, 71, 134, 141, 171, 183, 187, 200, 208, 214, 222, 224, 234], "ζ = 3/8*": [36, 42, 43, 50, 51, 64, 88, 125, 140, 171, 185, 187, 200, 211, 217, 222, 224, 237], "ζ = 1/2": [38, 41, 43, 49, 49, 61, 105, 114, 141, 171, 185, 187, 199, 211, 219, 222, 223, 238]}}, "density_of_states": {"bin_width_cm-1": 20, "percent_of_modes": [0, 3, 18, 13, 1, 2, 6, 6, 9, 10, 18, 14, 0]}, "mean_frequency_cm-1": 143, "mean_frequency_by_element_cm-1": {"Cu": 116, "Mn": 162, "In": 122, "Se": 152}, "debye_temperature_of_the_mean_frequency_K": 274, "widest_gap_cm-1": 10, "branch_groups": [{"branches": 9, "range_cm-1": [0, 159], "kinetic_energy_percent": {"Se": 40, "Cu": 25, "In": 21, "Mn": 14}}, {"branches": 9, "range_cm-1": [169, 241], "kinetic_energy_percent": {"Se": 60, "Mn": 19, "In": 12}}], "zero_point_energy_meV_per_atom": 26.5, "vibrational_free_energy_meV_per_atom": {"50 K": 25, "100 K": 20, "200 K": -5, "298 K": -40, "600 K": -191, "1000 K": -452}, "vibrational_entropy_J_per_K_mol_atoms": {"50 K": 6.4, "100 K": 15.7, "200 K": 29.7, "298 K": 39.0, "600 K": 56.0, "1000 K": 68.6}, "isochoric_heat_capacity_J_per_K_mol_atoms": {"50 K": 9.5, "100 K": 17.3, "200 K": 22.5, "298 K": 23.8, "600 K": 24.6, "1000 K": 24.8}, "isochoric_specific_heat_at_298_K_J_per_g_K": 0.303, "mean_on_site_force_constant_N_per_m": {"Cu": 62, "Mn": 103, "In": 136, "Se": 128}, "rms_displacement_along_one_axis_at_298_K_Å": {"Cu": 0.146, "Mn": 0.128, "In": 0.12, "Se": 0.116}, "rms_displacement_along_one_axis_at_0_K_Å": {"Cu": 0.056, "Mn": 0.052, "In": 0.043, "Se": 0.045}, "rms_displacement_by_axis_at_298_K_Å": {"Cu": {"a": 0.145, "b": 0.14, "c": 0.152}, "Mn": {"a": 0.127, "b": 0.135, "c": 0.125}, "In": {"a": 0.119, "b": 0.118, "c": 0.122}, "Se": {"a": 0.114, "b": 0.118, "c": 0.114}}}, "structure": {"cell": {"a": 13.602, "b": 4.104, "c": 5.775, "beta": 115.13}, "sites": [["Cu", "2a", 0, 0, 0], ["Mn", "2a", 0.3407, 0, 0.3521], ["In", "2a", 0.6657, 0, 0.6893], ["Se", "2a", 0.1631, 0, 0.402], ["Se", "2a", 0.4975, 0, 0.7837], ["Se", "2a", 0.8455, 0, 0.1049]], "relaxed_in": "r²SCAN+rVV10", "starting_structure": "a calculated one, made by putting other elements into a structure from the Materials Project or the Crystallography Open Database and relaxing it with the learned potential PET-OMat"}, "ground_state": {"method": "r²SCAN+rVV10", "program": "dft", "energy_above_hull_meV_per_atom": 24, "magnetic_order": "antiferromagnetic"}, "notes_on_the_results": {"notes": ["For the interpolation, each force constant is shared among its pair's periodic images, with weights that fall as the seventh power of their distance, and the shares are then adjusted to meet Born and Huang's conditions of rotational invariance and zero stress. That leaves the modes at the superlattice's own wavevectors as they were calculated.", "No Born charges could be had, so the LO–TO splitting is left out near Γ, and the top of each band of modes may be too low. So may the highest frequency, and any gap between the bands may be too wide or not be real.", "The zone's boundary is listed only where a wave doubles the cell. The softest mode there has 44% of its kinetic energy on Se, 35% on In and 17% on Cu, and moves the atoms mostly along b.", "The forces are those of its calculated antiferromagnetic order at 0 K.", "The dispersion's lines are in the reciprocal axes of the conventional cell, and run from Γ up to the wave that doubles the primitive cell. A point with * is interpolated, which is least sure for the lowest branches, and can make a real mode imaginary, or an imaginary one real. The moments make some equivalent directions unlike. Each line is only one of those, and its indices don't say which. Without the LO–TO splitting, its longitudinal modes may be too low at ζ = 0, and any interpolated point is less sure."]}, "run_times": {"this_property": ["r²SCAN+rVV10 single point, 235 runs (spin-polarised): from 24 s (12 atoms, 192 k-points) to 5.9 min (24 atoms, 96 k-points) on 16 vCPUs, summing to 7.1 h.", "PBEsol+U single point, 4 runs (12 atoms, spin-polarised): from 12 s (24 k-points, light settings) to 26 s (48 k-points) on 4 vCPUs (AMD EPYC), summing to 75 s.", "PBEsol+U single point, 2 runs (12 atoms, spin-polarised): 24 s (192 k-points) and 24 s (144 k-points) on 16 vCPUs (AMD EPYC).", "PBEsol+U search for the lowest filling of the orbitals, 2 runs (12 atoms, 8 k-points, spin-polarised, light settings): 8 to 9 s each on 4 vCPUs (AMD EPYC).", "PBEsol+U relaxation (12 atoms, 64 k-points, spin-polarised, 5 steps): 31 s on 16 vCPUs (AMD EPYC).", "PBEsol+U single point with band energies, 4 runs (12 atoms, 144 k-points, spin-polarised): from 20 s (bands at 1 k-point) to 75 s (bands at 250 k-points) on 16 vCPUs (AMD EPYC), summing to 2.4 min.", "phonopy, phonon spectrum and thermal properties from given force constants (6 atoms): 1 s on 4 vCPUs (Intel Xeon).", "phonopy, phonon spectrum and thermal properties from given force constants (6 atoms): 2 s on 1 vCPU (Intel Xeon).", "phonopy, phonon density of states from given force constants (6 atoms): 1 s on 1 vCPU (Intel Xeon).", "phonopy, phonon dispersion from given force constants (6 atoms): 1 s on 1 vCPU (Intel Xeon).", "Together these used 115 vCPU-hours."]}}